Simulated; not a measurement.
{"fragment": "iPr-amd", "formula": "C8H17N2", "abbreviations": {"iPr-amd": "N,N'-diisopropylacetamidinate, C8H17N2"}, "face": "η₂-CuAl(001)", "about": "Part of a network of reactions for the thermal atomic layer deposition of CuAl on itself. The slab was cut from the crystal at rev-vdW-DF2's lattice (a = 12.064, b = 4.085, c = 6.914 Å), and is 11.3 Å thick, with its lowest 70% of atoms held and Al and Cu outermost. That cell is monoclinic, with β = 124.9°. In rev-vdW-DF2 it had the lowest surface energy of 43 endings of 6 low-index faces that aren't polar, each in its smallest cell, at chemical potentials midway between those of the film's equilibria with its two neighbouring solids. In rev-vdW-DF2's tests of this slab with Cl, CO and an adatom, a finer k-mesh than the energies' moved an energy of adsorption by up to 0.02 eV (1.6%), a wider cell (where the site was the same) by 0.01 eV (1.1%), and more held layers by 0.05 eV (3.6%), where the percentages are of those energies' mean size. The film is taken to be this form of the crystal, though it may grow in another, or be amorphous.", "method": "Plane-wave PAW DFT. rev-vdW-DF2 made the structures and vibrations, from starts that learned potentials proposed, and r²SCAN+rVV10, optB88-vdW and RPBE are single points on those structures. optB88-vdW is close kin to rev-vdW-DF2, so their agreement shows little, and RPBE has no dispersion, so it binds large fragments too weakly. A star marks what is adsorbed. Each fragment is alone in its cell on a clean face, where a film that grows is crowded and rough. Energies are electronic, with no zero-point energy unless they say so. The slab is Al72Cu66, with its lowest 96 atoms held, in a cell of 1.48 nm² by 30 Å, with a dipole correction. Its k-mesh is 2×2 shifted for structures and 3×3 shifted for energies, which are extrapolated from a Gaussian smearing of 0.2 eV. Each energy had a search for lower electronic states. rev-vdW-DF2's also tested for a magnet, and the other methods have spin only where it found one. Free molecules and solids were relaxed in rev-vdW-DF2 too, in cells and meshes of their own, and each method has one cutoff for them and the slab. Atoms count as bonded within 1.22 times the sum of their covalent radii plus 0.1 Å, and hollows of different stacking aren't told apart. Wavenumbers are with the slab held still, so by the reduced mass the stretch of a bond to one of its atoms is too low, by up to about half where that atom is much the lighter.", "search": "The learned potential PET-MAD relaxed 112 starts, which were made by docking it at random sites. It then tried 96 changes to the lowest. Another learned potential relaxed 144 more starts. DFT relaxed 3 of the proposed structures.", "known_errors": ["Against 9 binding energies of H, O and small molecules on Ru, Rh and Ir, derived from measurements, the mean absolute error was 0.33 eV (29% of the mean size) in rev-vdW-DF2, 0.49 (43%) in r²SCAN+rVV10, 0.33 (29%) in optB88-vdW and 0.29 (25%) in RPBE. In rev-vdW-DF2, all of them were too strong. RPBE's error is mostly that of NH₃ and two alkanes, which it binds too weakly or not at all. In rev-vdW-DF2, 7 differences between them of over 0.2 eV (0.61 on average) were 25% off, and 100% had the right sign. So rev-vdW-DF2 missed our pass mark (0.2 eV and 25%, with differences under 50% off and 85% right in sign). Trends between faces are barely tested. No measured case had a halogen, a precursor or a large ligand, or was on Mo or a compound.", "A random 75 early fragments were searched again, about three times as hard and from another seed. In rev-vdW-DF2 that found a state over 0.1 eV lower (3% of a mean formation energy) in 6 of them, by at most 0.8 eV. The larger ones among them had had about 50 to 65 starts on PET-MAD, where later ones have 112."], "formation_energy_eV": {"reaction": "8 CH4(g) + 2 NH3(g) → iPr-amd* + 10.5 H2(g)", "rev-vdW-DF2": 4.52, "r²SCAN+rVV10": 5.31, "optB88-vdW": 4.23, "RPBE": 7.56, "range": "3.33 eV, 62% of their mean size (1.08 eV without RPBE)", "signs": "agree"}, "in_rev-vdW-DF2": {"bonded": "N to 1 Al (×2)", "bonds_to_the_slab_Å": {"N6–Al(s)": [1.96], "N17–Al(s)": [1.94]}, "own_bonds_Å": {"C1–C5": 1.51, "C5–N6": 1.34, "N6–C7": 1.5, "C7–C9": 1.53, "C7–C13": 1.53, "C5–N17": 1.35, "N17–C18": 1.49, "C18–C20": 1.53, "C18–C24": 1.53}, "bader_charge_e": -1.0, "bader_charges_e": {"C1": 0.02, "C5": 1.02, "N6": -1.34, "C7": 0.3, "C9": 0.02, "C13": 0.02, "N17": -1.35, "C18": 0.3, "C20": 0.02, "C24": 0.02}, "work_function_eV": {"clean": 4.1, "with_it": 3.31}, "largest_move_of_a_slab_atom_Å": 0.49, "poses_and_their_eV_above_it_on_the_structures_mesh": [["N to 1 Al (×2)", 0.0], ["N to 1 Al (×2)", 0.16]], "structure_Å": "C1 0.00 0.00 4.24; H2 -0.60 -0.78 4.69; H3 -0.27 0.95 4.71; H4 1.06 -0.20 4.46; C5 -0.18 0.06 2.74; N6 -0.66 -1.00 2.08; C7 -0.98 -2.29 2.78; H8 -1.24 -2.96 1.93; C9 -2.26 -2.26 3.62; H10 -2.15 -1.78 4.60; H11 -3.06 -1.74 3.07; H12 -2.59 -3.30 3.79; C13 0.21 -2.99 3.44; H14 1.09 -2.96 2.77; H15 0.51 -2.56 4.40; H16 -0.05 -4.04 3.61; N17 0.22 1.18 2.09; C18 0.53 2.44 2.82; H19 0.84 3.12 2.00; C20 1.74 2.43 3.76; H21 2.55 1.81 3.33; H22 2.12 3.46 3.85; H23 1.53 2.07 4.77; C24 -0.72 3.13 3.39; H25 -0.45 4.14 3.75; H26 -1.18 2.59 4.23; H27 -1.48 3.24 2.61; Al(s) -1.22 -1.20 0.21; Al(s) 0.73 1.44 0.24"}, "run_times": ["a search for a fragment's poses with the learned potential PET-MAD (165 atoms): 2,025 s on 16 vCPUs (Intel Xeon).", "relaxations with a learned potential, and not DFT (165 atoms): 35 s on one shared H100.", "rev-vdW-DF2 relaxation of a slab, 4 runs (138 to 165 atoms): 83 to 1,579 s each on 16 vCPUs (AMD EPYC, Intel Xeon).", "rev-vdW-DF2 single point on a slab, with a search for lower electronic states, 2 runs (138 atoms): 58 to 892 s each on 16 vCPUs (AMD EPYC, Intel Xeon).", "r²SCAN+rVV10 single point on a slab, with a search for lower electronic states, 2 runs (138 to 165 atoms): 311 to 412 s each on 16 vCPUs (AMD EPYC).", "optB88-vdW single point on a slab, with a search for lower electronic states, 2 runs (138 to 165 atoms): 238 to 313 s each on 16 vCPUs (Intel Xeon).", "RPBE single point on a slab, with a search for lower electronic states, 2 runs (138 to 165 atoms): 166 to 399 s each on 16 vCPUs (Intel Xeon).", "a run of the DFT code that needed more memory (165 atoms): 969 s on 16 vCPUs (Intel Xeon).", "rev-vdW-DF2 single point on a slab, with a search for lower electronic states (165 atoms): 345 s on 32 vCPUs (AMD EPYC).", "rev-vdW-DF2 force constants of an adsorbate by finite differences in the DFT code, 5 runs (165 atoms): 1,371 to 3,421 s each on 16 vCPUs (AMD EPYC, Intel Xeon)."]}